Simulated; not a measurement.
{"formula": "C8H12CoN2O4S", "space_group": "Pmc2_1", "property": "band gap", "method": {"name": "HSE06, without phonons or spin–orbit coupling", "program": "dft", "known_error": "In our tests on 44 magnetic insulators of 3d metals, HSE06 missed the measured gap, mostly an edge of absorption, by 0.7 eV on average, and was usually too wide."}, "notes": ["Excitations within a partly filled d shell can absorb light far below this gap.", "The remaining notes are on the crystal's structure and ground state.", "r²SCAN+rVV10 can choose the wrong magnetic order, or give one to a crystal that really has none."], "caution": "The crystal's structure or ground state is in some doubt; see the notes after the results.", "values": {"band_gap_eV": 4.7, "gap_type": "direct", "valence_top_at": "Γ", "conduction_bottom_at": "Γ", "least_direct_gap_eV": 4.7}, "structure": {"cell": {"a": 10.743, "b": 4.759, "c": 9.691}, "sites": [["N", "4c", 0.3452, 0.045, 0], ["H", "2a", 0, 0.1376, 0.359], ["H", "2a", 0, 0.3933, 0.7125], ["H", "4c", 0.1997, 0.4199, 0.127], ["H", "4c", 0.215, 0.219, 0.4065], ["H", "4c", 0.2448, 0.0963, 0.8196], ["H", "4c", 0.335, 0.0146, 0.6002], ["H", "4c", 0.3685, 0.2528, 0.0042], ["Co", "2b", 0.5, 0.151, 0.4141], ["C", "2a", 0, -0.0292, 0.4356], ["C", "2a", 0, 0.4443, 0.1338], ["C", "4c", 0.1133, 0.131, 0.9839], ["C", "4c", 0.1129, 0.3405, 0.0846], ["C", "4c", 0.2295, 0.0059, 0.9221], ["O", "2b", 0.5, 0.106, 0.7448], ["O", "2b", 0.5, 0.4644, 0.5735], ["O", "4c", 0.3892, 0.4549, 0.2903], ["S", "2b", 0.5, 0.4148, 0.7249]], "relaxed_in": "r²SCAN+rVV10", "starting_structure": "a measured one from the Crystallography Open Database"}, "ground_state": {"method": "r²SCAN+rVV10", "program": "dft", "energy_above_hull_meV_per_atom": 163, "band_gap_eV": 1.67, "magnetic_order": "ferromagnetic", "kind_of_order_is_decided_in_this_method": false}, "notes_on_the_results": {"notes": ["Both edges belong to the minority spin.", "The remaining notes are on the crystal's structure and ground state.", "The magnetic order is undecided, since the lowest states are too close to rank with confidence."]}, "run_times": {"this_property": ["HSE06 single point with band energies (56 atoms, 20 k-points, bands at 6 k-points, spin-polarised): 2.3 min on 16 vCPUs (AMD EPYC)."]}}